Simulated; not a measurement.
{"property": "core-level binding energies and their shifts (XPS)", "surface": "dried amorphous SiO₂, with strained, exposed Si and 1.4 free OH per nm²", "species": "HfCl4 (hafnium tetrachloride), adsorbed whole. Its Hf is bonded to 1 O of the surface. It accepts 1 hydrogen bond.", "structure_from": "r²SCAN+rVV10 in our DFT code relaxed it, after a search with a learned potential. It's the lowest structure found in which the adsorbate stays whole, but the search also met a lower product of a reaction. In that functional it lies at -1.23 eV from the clean slab and the free adsorbate.", "series": ["Core levels after adsorption of compounds of Hf on dried amorphous SiO₂, with strained, exposed Si and 1.4 free OH per nm², changing the ligands", "Core levels after adsorption of the compounds MCl4 on dried amorphous SiO₂, with strained, exposed Si and 1.4 free OH per nm², changing the central atom M", "Core levels after adsorption of HfCl4 on amorphous SiO₂, changing how the surface is ended"], "slab": "The slab was cut from a glass that the learned potential PET-MAD-S 1.6 quenched from the melt, and that r²SCAN+rVV10 relaxed to zero stress. Its lower part is held, and the cut bonds there are capped with H or OH. That potential chose which silanols to condense, and annealed the top, and r²SCAN+rVV10 then chose among several forms. Here its cell has 58 O, 29 Si, 8 H, Hf and 4 Cl in all, on 1.45 nm², which makes 0.69 of the added species per nm². This is one patch of 1.5 nm² of one glass, whose sites differ from each other and from other patches'. It has strained small rings, and hollows about 5 Å deep. Its two silanols are a vicinal pair, with no hydrogen bond. One top Si is strongly flattened, and may be unusually reactive. The clean face is metastable, as a rearranged form of a slab of 95 atoms lies about 2.4 eV lower in r²SCAN+rVV10.", "definition": "A binding energy is the energy that takes one electron out of that atom's core shell, with the other electrons relaxed and the nuclei held, as in the main line of an X-ray photoelectron spectrum (XPS). It counts from the clean face's vacuum level, with the substrate's own lines held where they are on the clean face, as spectra are aligned in practice. A measured spectrum counts from the sample's Fermi level, and so lies several eV lower, so it's the distances between the lines here, the substrate's included, that compare with one. A shift is this line less the other, so that a positive one is a higher binding energy. Its initial-state part is the change in the depth of the shell's Kohn–Sham level without a hole, and its final-state part is the rest, which is negative where the hole is better screened. Satellites, multiplets and vibrations are left out.", "method": "Plane-wave PAW DFT in VASP 6.6.1, in r²SCAN, HSE06 and PBEsol, all on that one structure, with a cutoff of 450 eV, real-space projectors, Gaussian smearing of 0.05 eV, the Γ point, and the Coulomb kernel cut off across the vacuum. The PAW files are O, Si_GW, H, Hf_sv_GW and Cl_GW. Each energy is the difference of two self-consistent total energies, with and without the hole (ΔSCF). The hole is spherical and has no spin, and the rest of the core is frozen. The runs have no spin. The electron leaves the slab. Our own classical correction turns the thin slab, with a hole in every cell, into a thick solid with one hole. It treats the hole as a charge in a layered dielectric (after Komsa and Pasquarello, Phys. Rev. Lett. 110, 095505, 2013), whose permittivity is the slab's own answer to a field in r²SCAN. With a hole the bands' fillings are held, with few or no empty bands, so VASP's warnings of too few bands and of their order are expected. The energy is minimised until a step gains under 3 meV, or for at most 16 steps (twice, if those still gain over 30), in PBEsol from the ground state's orbitals, and then in each other functional from the last one's. That aims at the state which grows out of the ground state, though where the hole pulls an empty level down, electrons can drift into it. Charges are Bader's, from critic2, and count the hole's own. They're only a rough guide to a shift, since a hole makes its atom's basin swell, and the border between two atoms of one element moves easily. So a species' gain of Bader electrons overstates what the hole draws from the slab, most of all where its atom is bonded to the surface. A bond here is a distance within about 0.4 Å of the sum of two covalent radii.", "scale": "The calculation gives only differences, so each functional is made to match one measured line of each element, which no shift depends on: Hf 4f7/2 at 14.2 eV from the Fermi level in hafnium (as given by the X-Ray Data Booklet), with HSE06 made to match r²SCAN on HfCl4 gas instead; Cl 2p3/2 at 207.39 eV in HCl gas (as given by Beach, 1985); O 1s at 539.9 eV in H2O gas (as given by Ozaki et al., 2016); Si 2p3/2 at 107.1 eV in SiH4 gas (our estimate from the 107.3 eV that Ozaki et al., 2016 give for Si 2p, which we take for the doublet's centre). ", "known_errors": "Our lab check was on OH, water and small molecules on oxides, half of them on TiO₂. r²SCAN missed 14 measured shifts between two lines of one element in one sample by 0.30 eV on average, or 11% of their mean size (HSE06 by 0.31 eV and PBEsol by 0.29 eV), and by 1.1 at most, and had the right sign in 14 of the 14 of 0.2 eV or more. It missed 4 distances between lines of unlike elements by 0.34 eV on average, or 0.16% (HSE06 by 0.26 eV and PBEsol by 0.53 eV), and by 0.5 at most. That met our own marks. It had no case like this one, with such a species on this sort of substrate, so these values' errors may be larger. A transition metal's own line in a compound is less sure: r²SCAN missed 6 measured shifts of Ti, Cr, Fe and Co between gases by 0.45 eV on average, or 18% (HSE06 by 0.30 eV). The scale of Hf is set in a metallic crystal, and carries over to other materials less well. On such scales r²SCAN's binding energies of gases were off from measurements by -0.1 to +0.1 eV for Sn, -1.2 to -0.3 eV for Ti, -1.1 to -0.3 eV for Cr, +0.3 to +0.4 eV for Fe and +0.2 to +0.9 eV for Co (at most 0.3%), and no other element was tested. A distance between such a line and another element's has that error too, and shifts between like compounds should be surer. On the molecules by which we chose the PAW files, r²SCAN's shifts differed on average from those of all-electron PySCF, whose whole core relaxes, by 0.04 eV for Hf (2%; 3 molecules; 0.25 eV in the final-state part alone), 0.09 eV for Cl (3%; 7 molecules; 0.03 eV in the final-state part alone), 0.03 eV for O (2%; 8 molecules; 0.05 eV in the final-state part alone) and 0.18 eV for Si (7%; 6 molecules; 0.11 eV in the final-state part alone). In tests on a few insulators and semiconductors, a line moved by 0.03 eV on average and 0.16 at most with the holes twice as far apart, at the same coverage (21 holes, in PBEsol); by 0.03 eV on average and 0.10 at most with a thicker slab (9 holes, in PBEsol); by 0.01 eV on average and 0.08 at most with a finer k-mesh (15 holes, in PBEsol); by 0.03 eV on average and 0.13 at most with a cutoff of 600 eV and exact projectors (9 holes, in r²SCAN). Between our thin slabs of one compound, the distance of the substrate's own lines from each other varies by up to about 0.4 eV (0.7 in SrTiO₃). No shift of a surface species from a free molecule was checked against measurements, and such a one also has the error of the face's vacuum level. The lines are for this coverage, and include the field of the species in the other cells. In three PBEsol tests outside metals, a quarter of the coverage moved a line by 0.14 to 0.37 eV, or 14 to 27% of the species' change to the vacuum level. A line also depends on its structure: bonds 0.02 Å shorter moved one molecule's Hf 4f by 0.22 eV.", "substrate": {"about": "Its own lines are of a hole on one atom near the clean slab's middle, which is only 5 Å under its outermost atoms, moved by their initial-state shifts to the mean of that element's atoms there.", "binding_energy_eV": {"Si 2p3/2": {"r²SCAN": 108.81, "HSE06": 108.85, "PBEsol": 108.57}, "O 1s": {"r²SCAN": 538.17, "HSE06": 538.16, "PBEsol": 538.18}}, "standard_deviation_of_those_atoms'_levels_in_r²SCAN_eV": {"Si": 0.18, "O": 0.16}, "electronic_permittivity_in_the_slab's_middle_in_r²SCAN": 2.3, "change_of_the_vacuum_level_from_the_clean_face's_in_r²SCAN_eV": 0.2}, "lines": [{"line": "Hf 4f7/2", "atom": "Hf1", "which_is": "Hf in HfCl4, bonded to 4 Cl, and to O of the surface", "atoms_like_it_with_itself": 1, "bond_lengths_ang": {"Cl": [2.31, 2.33, 2.35, 2.36], "surface O": [2.3]}, "height_over_the_clean_face's_outermost_heavy_atom_ang": 0.5, "binding_energy_eV": {"r²SCAN": 23.46, "HSE06": 23.47, "PBEsol": 23.02}, "shifts": [{"from": "free HfCl4's Hf bonded to 4 Cl", "eV": {"r²SCAN": -0.81, "HSE06": -0.8, "PBEsol": -0.86}, "initial-state_part_in_r²SCAN_eV": -0.08, "final-state_part_in_r²SCAN_eV": -0.73}], "in_r²SCAN": {"bader_charge_without_and_with_the_hole_e": [2.4, 2.4], "species'_gain_of_bader_electrons_with_the_hole": 0.12, "correction_for_the_hole's_images_already_included_eV": 2.38}}, {"line": "Cl 2p3/2", "atom": "Cl2", "which_is": "Cl in HfCl4, bonded to Hf", "atoms_like_it_with_itself": 4, "bond_lengths_ang": {"Hf": [2.36]}, "height_over_the_clean_face's_outermost_heavy_atom_ang": 0.8, "binding_energy_eV": {"r²SCAN": 204.98, "HSE06": 204.99, "PBEsol": 204.97}, "shifts": [{"from": "free HfCl4's Cl bonded to Hf", "eV": {"r²SCAN": -1.15, "HSE06": -1.16, "PBEsol": -1.17}, "initial-state_part_in_r²SCAN_eV": -0.43, "final-state_part_in_r²SCAN_eV": -0.72}], "in_r²SCAN": {"bader_charge_without_and_with_the_hole_e": [-0.62, 0.09], "species'_gain_of_bader_electrons_with_the_hole": 0.08, "range_of_the_like_atoms'_initial-state_shifts_from_this_one_eV": [-0.05, 0.08], "correction_for_the_hole's_images_already_included_eV": 2.39}}, {"line": "O 1s", "atom": "O3", "which_is": "surface O bonded to H and Si, and to Hf of the species", "atoms_like_it_with_itself": 1, "bond_lengths_ang": {"H": [0.97], "Si": [1.68], "species Hf": [2.3]}, "height_over_the_clean_face's_outermost_heavy_atom_ang": -0.3, "binding_energy_eV": {"r²SCAN": 539.7, "HSE06": 539.7, "PBEsol": 539.61}, "shifts": [{"from": "the substrate's own line", "eV": {"r²SCAN": 1.54, "HSE06": 1.55, "PBEsol": 1.44}, "initial-state_part_in_r²SCAN_eV": 1.36, "final-state_part_in_r²SCAN_eV": 0.18}], "in_r²SCAN": {"bader_charge_without_and_with_the_hole_e": [-1.48, -0.95], "correction_for_the_hole's_images_already_included_eV": 2.29}}], "agreement_of_the_functionals": {"shifts_whose_sign_they_agree_on": 3, "shifts_whose_sign_they_disagree_on": 0, "their_mean_span": "0.06 eV, or 5% of the shifts' mean size"}, "clean_face's_top_atoms'_binding_energies_in_r²SCAN_eV": ["O bonded to H and Si, 0.3 Å deep: 538.64", "O bonded to 2 Si, 1.6 Å deep: 537.91"], "structure": {"about": "In Å, with z along the outward normal. The atoms with lines are numbered, and the rest of the species and the slab's nearest atoms follow.", "cell_ang": [[12.048, 0.0, 0.0], [-0.184, 12.041, 0.0], [0.0, 0.0, 23.0]], "atoms": ["Hf1 0.00 0.00 0.00", "Cl2 0.33 2.32 0.27", "O3 2.14 0.31 -0.78", "Cl -2.25 0.08 0.69", "Cl -0.34 -1.10 -2.03", "Cl 0.85 -1.37 1.65", "H 2.37 1.24 -0.66", "Si 3.20 -0.65 -1.65", "H -4.28 -0.95 -0.09", "O 2.76 -2.13 -1.11", "O 4.67 -0.09 -1.27", "O 2.95 -0.38 -3.24", "O -0.28 4.91 -1.52", "O -5.15 -1.10 -0.48", "O -1.03 0.84 -4.72", "O 1.33 1.58 -3.85", "O -3.35 -1.66 -3.70", "O 2.11 -3.32 -3.19", "O -5.03 1.51 -1.00"]}, "run_times": ["the ground state of a slab in VASP, in PBEsol and then r²SCAN and then HSE06, with its answer to a field (100 atoms): 856 s on 16 vCPUs (Intel Xeon).", "a core hole of a slab in VASP, in PBEsol and then r²SCAN and then HSE06, 3 runs (100 atoms): 653 to 939 s each on 16 vCPUs (AMD EPYC, Intel Xeon)."]}